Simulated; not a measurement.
{"fragment": "AlI2", "formula": "AlI2", "face": "RuAl(100)", "about": "Part of a network of reactions for the thermal atomic layer deposition of RuAl on itself. The slab was cut from the crystal at rev-vdW-DF2's lattice (a = 2.993 Å), and is 8.8 Å thick, with its lowest 57% of atoms held and Al outermost. In rev-vdW-DF2 it had the lowest surface energy of 8 endings of 5 low-index faces that aren't polar, each in its smallest cell, at chemical potentials midway between those of the film's equilibria with its two neighbouring solids. In rev-vdW-DF2's tests of this slab with Cl, CO and an adatom, a finer k-mesh than the energies' moved an energy of adsorption by up to 0.02 eV (0.9%), a wider cell (where the site was the same) by 0.02 eV (0.9%), and more held layers by 0.02 eV (1.2%), where the percentages are of those energies' mean size.", "method": "Plane-wave PAW DFT. rev-vdW-DF2 made the structures and vibrations, from starts that learned potentials proposed, and r²SCAN+rVV10, optB88-vdW and RPBE are single points on those structures. optB88-vdW is close kin to rev-vdW-DF2, so their agreement shows little, and RPBE has no dispersion, so it binds large fragments too weakly. A star marks what is adsorbed. Each fragment is alone in its cell on a clean face, where a film that grows is crowded and rough. Energies are electronic, with no zero-point energy unless they say so. The slab is Al48Ru36, with its lowest 48 atoms held, in a cell of 1.07 nm² by 25 Å, with a dipole correction. Its k-mesh is 2×2 shifted for structures and 3×3 for energies, which are extrapolated from a Gaussian smearing of 0.2 eV. Each energy had a search for lower electronic states. rev-vdW-DF2's also tested for a magnet, and the other methods have spin only where it found one. Free molecules and solids were relaxed in rev-vdW-DF2 too, in cells and meshes of their own, and each method has one cutoff for them and the slab. Atoms count as bonded within 1.22 times the sum of their covalent radii plus 0.1 Å, and hollows of different stacking aren't told apart. Wavenumbers are with the slab held still, so by the reduced mass the stretch of a bond to one of its atoms is too low, by up to about half where that atom is much the lighter.", "search": "The learned potential PET-MAD relaxed 112 starts, which were made by docking it at random sites. It then tried 64 changes to the lowest. Another learned potential relaxed 144 more starts. DFT relaxed 4 of the proposed structures.", "known_errors": ["Against 9 binding energies of H, O and small molecules on Ru, Rh and Ir, derived from measurements, the mean absolute error was 0.33 eV (29% of the mean size) in rev-vdW-DF2, 0.49 (43%) in r²SCAN+rVV10, 0.33 (29%) in optB88-vdW and 0.29 (25%) in RPBE. In rev-vdW-DF2, all of them were too strong. RPBE's error is mostly that of NH₃ and two alkanes, which it binds too weakly or not at all. In rev-vdW-DF2, 7 differences between them of over 0.2 eV (0.61 on average) were 25% off, and 100% had the right sign. So rev-vdW-DF2 missed our pass mark (0.2 eV and 25%, with differences under 50% off and 85% right in sign). Trends between faces are barely tested. No measured case had a halogen, a precursor or a large ligand, or was on Mo or a compound.", "In all 26 whole reactions that were checked against tabulated enthalpies (of metal halides, carbonyls and RuO₄), all four methods put the way from the gaseous precursor to the film too far uphill, by a mean 1.6 to 1.9 eV a molecule (47% to 57% of the mean size). Their spread doesn't show this error, and how it's shared among the steps is unknown.", "A random 75 early fragments were searched again, about three times as hard and from another seed. In rev-vdW-DF2 that found a state over 0.1 eV lower (3% of a mean formation energy) in 6 of them, by at most 0.8 eV. The larger ones among them had had about 50 to 65 starts on PET-MAD, where later ones have 112."], "first_starts_that_became_something_else_on_PET-MAD": {"AlI* + I*": 11}, "formation_energy_eV": {"reaction": "Al(solid) + 2 HI(g) → AlI2* + H2(g)", "rev-vdW-DF2": -3.31, "r²SCAN+rVV10": -3.15, "optB88-vdW": -3.55, "RPBE": -2.59, "range": "0.96 eV, 30% of their mean size (0.40 eV without RPBE)", "signs": "agree"}, "in_rev-vdW-DF2": {"bonded": "Al to 1 Al; I to 1 Al (×2)", "bonds_to_the_slab_Å": {"Al1–Al(s)": [2.58], "I2–Al(s)": [2.88], "I3–Al(s)": [2.89]}, "own_bonds_Å": {"Al1–I2": 2.74, "Al1–I3": 2.73}, "bader_charge_e": -1.0, "bader_charges_e": {"Al1": 0.54, "I2": -0.77, "I3": -0.77}, "work_function_eV": {"clean": 3.36, "with_it": 3.98}, "largest_move_of_a_slab_atom_Å": 0.12, "wavenumbers_cm-1": "23 32 44 55 64 67 122 225 268", "poses_and_their_eV_above_it_on_the_structures_mesh": [["Al to 1 Al; I to 1 Al (×2)", 0.0], ["Al to 4 Al and 1 Ru; I to 1 Al (×2)", 0.09], ["Al to 4 Al and 1 Ru; I to 1 Al (×2)", 0.11], ["Al to 2 Al; I to 1 Al (×2)", 0.14]], "structure_Å": "Al1 0.00 0.00 2.50; I2 2.46 -1.09 2.98; I3 -1.85 -1.95 2.99; Al(s) -0.18 0.94 0.10; Al(s) 2.34 -0.78 0.12; Al(s) -1.84 -1.62 0.12"}, "run_times": ["a search for a fragment's poses with the learned potential PET-MAD (87 atoms): 291 s on 16 vCPUs (AMD EPYC).", "relaxations with a learned potential, and not DFT (87 atoms): 6 s on one shared H100.", "rev-vdW-DF2 relaxation of a slab, 5 runs (84 to 87 atoms): 28 to 164 s each on 16 vCPUs (AMD EPYC).", "rev-vdW-DF2 single point on a slab, with a search for lower electronic states, 4 runs (84 to 87 atoms): 19 to 416 s each on 16 vCPUs (AMD EPYC, Intel Xeon).", "r²SCAN+rVV10 single point on a slab, with a search for lower electronic states, 2 runs (84 to 87 atoms): 89 to 193 s each on 16 vCPUs (AMD EPYC).", "optB88-vdW single point on a slab, with a search for lower electronic states, 2 runs (84 to 87 atoms): 42 to 56 s each on 16 vCPUs (AMD EPYC).", "RPBE single point on a slab, with a search for lower electronic states, 2 runs (84 to 87 atoms): 21 to 48 s each on 16 vCPUs (AMD EPYC).", "rev-vdW-DF2 force constants of an adsorbate by finite differences in the DFT code (87 atoms): 299 s on 16 vCPUs (AMD EPYC)."]}